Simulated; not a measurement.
{"formula": "Y2NiMnO6", "space_group": "P2_1/c", "property": "magnetic ordering temperature, exchange couplings and magnons", "method": {"name": "r²SCAN+U (U = 2.4 eV on Ni and 1.7 eV on Mn) fit to collinear orders' energies, with a classical Monte Carlo", "program": "The DFT code and UppASD 6.0.2", "known_error": "On oxides and fluorides with a U it was mostly too low, and came within a quarter of the measured ordering temperature for 7 of 9 in our first test but only 1 of 11 in a second, where it gave 0.1 to 2 times the measured one, and it was far too high for a ferromagnetic iodide."}, "notes": ["The couplings are from the energies of collinear orders, with the relaxed crystal held. 26 runs were made, in cells of up to 40 atoms. The k-meshes have 24 to 48 points.", "The magnons are from linear spin-wave theory without anisotropy.", "The Curie–Weiss temperature is much rougher than an ordering temperature, and can have the wrong sign where couplings compete.", "A coupling's neighbours are the number of such pairs that an atom of its first site has, on average.", "With a U the couplings and magnons may still be too strong. Classical spins order too low, which can hide that in the temperature.", "The remaining notes are on the crystal's structure and ground state.", "In our tests on oxides, the gap in r²SCAN with a U missed measured ones by 0.5 eV on average, and was about as often too wide as too narrow.", "r²SCAN+U can choose the wrong magnetic order, or give one to a crystal that really has none."], "structure": {"cell": {"a": 5.225, "b": 5.542, "c": 9.105, "beta": 124.6}, "sites": [["Y", "4e", 0.2303, 0.0707, 0.7489], ["Ni", "2a", 0, 0, 0], ["Mn", "2d", 0.5, 0, 0.5], ["O", "4e", 0.1515, 0.1874, 0.4488], ["O", "4e", 0.2614, 0.7084, 0.444], ["O", "4e", 0.3637, 0.0351, 0.2582]], "relaxed_in": "r²SCAN+U (U = 2.4 eV on Ni and 1.7 eV on Mn)", "starting_structure": "a calculated one from the Materials Project"}, "values": {"curie_temperature_K": 117, "mean_field_temperature_K": 170, "curie_weiss_temperature_K": 161, "model_keeps_the_order": true, "magnon_bandwidth_meV": 76, "spin_wave_stiffness_meV_Å2": 71, "exchange_stiffness_pJ_per_m": 1.3, "mean_spins_with_what_they_induce_μB": {"Ni": 2.0, "Mn": 3.0}, "chief_couplings": [{"pair": "Ni–Mn", "distance_Å": 3.75, "neighbours": 2, "J_meV": 7.0}, {"pair": "Ni–Mn", "distance_Å": 3.81, "neighbours": 4, "J_meV": 7.9}, {"pair": "Ni–Ni", "distance_Å": 5.22, "neighbours": 2, "J_meV": -0.24}, {"pair": "Ni–Ni", "distance_Å": 5.54, "neighbours": 2, "J_meV": 0.22}, {"pair": "Ni–Ni", "distance_Å": 7.49, "neighbours": 2, "J_meV": -0.5}, {"pair": "Ni–Ni", "distance_Å": 7.62, "neighbours": 2, "J_meV": -1.9}, {"pair": "Mn–Mn", "distance_Å": 5.22, "neighbours": 2, "J_meV": 0.18}, {"pair": "Mn–Mn", "distance_Å": 5.33, "neighbours": 4, "J_meV": 0.15}, {"pair": "Mn–Mn", "distance_Å": 5.36, "neighbours": 4, "J_meV": 0.11}]}, "measured": ["The measured magnetic order is ferromagnetic, at 10 K, by neutron diffraction, on a powder (Nhalil et al., arXiv:1609.04511, 2016).", "The measured Curie temperature is 81 K, from the magnetisation's slope with temperature, on a polycrystal (Nhalil et al., arXiv:1609.04511, 2016).", "The measured Weiss temperature is 84 K, by magnetic susceptibility, on a polycrystal (Nhalil et al., arXiv:1609.04511, 2016).", "A real order can be non-collinear, or repeat over a longer distance than any of the few arrangements that are calculated.", "A measured Weiss temperature is the intercept of a fit, and depends on the range that is fitted and on the crystal field as well as on the exchange."], "ground_state": {"method": "r²SCAN+U", "program": "dft", "energy_above_hull_meV_per_atom": 0, "magnetic_order": "ferromagnetic"}, "notes_on_the_results": {"notes": ["They are fitted to E = −Σ J e·e over pairs of unit vectors, so a positive J favours parallel spins. There are 16 couplings, out to 7.6 Å, which take in those of longer bonds. Of the couplings, 6 are too small to tell from none, and taken as none. The fit has no separate term for 2 bonds within that reach. The fit misses the energies by 0.13 meV per spin, where those energies span 46 meV per spin.", "All of one atom's couplings add up to: Ni +40.6, Mn +47.0 meV.", "In the model this order is stable against every small turn, so no spiral, canting or other order lies lower.", "With the same couplings, quantum spins that all had one S would have mean-field and Curie–Weiss temperatures (S + 1)/S times as large as these classical ones. But the model's moments differ in size, and if the real spins do too, no such factor holds."]}, "run_times": {"this_property": ["r²SCAN+U single point, 24 runs (spin-polarised): from 14 s (20 atoms, 48 k-points) to 98 s (40 atoms, 24 k-points) on 16 vCPUs, summing to 18 min.", "r²SCAN+U single point, 2 runs (20 atoms, 48 k-points, spin-polarised): 49 s each on 4 vCPUs (AMD EPYC).", "UppASD, classical Heisenberg Monte Carlo temperature scan with the model's ground state and spin waves (4 spins and 30 couplings per cell, supercells of some thousands of spins): 16 s on 16 vCPUs (Intel Xeon).", "Together these used 4.9 vCPU-hours."]}}